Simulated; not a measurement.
{"material": "amorphous Al₈₀B₂₀ oxide", "nominal_atomic_percent": {"Al": 32.0, "B": 8.0, "O": 60.0}, "how_its_cells_were_made": "The learned potential PET-MAD-S 1.6 cooled 6 melts of about 100 atoms (starting temperature 3400 to 4000 K) at 93 to 110 K/ps, with its pressure corrected to DFT's, to 45% of their starting temperature, and then to 300 K in a few ps. VASP, in r²SCAN+rVV10 without spin, then relaxed each glass's atoms and volume at 0 K. Springs kept the hot anions from pairing. So fast a quench leaves more disorder than a real glass has, and the composition may really crystallise or unmix.", "cell": "Number 1 of 6. One cell's values scatter about the glass's.", "atoms_in_the_cell": {"Al": 32, "B": 8, "O": 60}, "structure": {"method": "A learned potential's quench, last relaxed in r²SCAN+rVV10 by our DFT code.", "cubic_cell_side_angstrom": 10.255, "positions_angstrom": {"Al": [[5.2, 5.81, 2.91], [3.05, 2.42, 6.61], [7.79, 1.13, 5.35], [5.95, 7.64, 8.02], [3.31, 2.07, 3.99], [9.51, 1.26, 8.61], [6.72, 10.24, 9.58], [8.03, 6.17, 6.17], [0.31, 4.27, 7.36], [2.61, 8.26, 10.17], [4.52, 2.28, 9.01], [1.78, 8.2, 4.15], [8.95, 8.67, 9.79], [5.7, 8.12, 0.85], [7.6, 5.89, 9.41], [7.81, 7.09, 3.01], [1.21, 9.81, 8.37], [4.24, 9.69, 7.43], [5.07, 4.57, 5.33], [3.73, 0.48, 1.26], [0.73, 0.39, 1.0], [6.01, 0.39, 2.77], [3.65, 6.95, 5.73], [0.56, 0.69, 5.4], [4.5, 5.68, 10.14], [10.02, 2.6, 3.29], [6.87, 3.03, 3.11], [4.38, 3.33, 1.31], [9.02, 8.56, 4.91], [6.9, 3.1, 0.01], [7.73, 3.69, 6.94], [0.3, 6.46, 9.27]], "B": [[3.66, 4.8, 7.79], [4.63, 9.34, 4.67], [9.08, 3.57, 9.12], [0.7, 6.87, 6.42], [8.39, 4.73, 1.91], [1.56, 6.4, 1.7], [1.87, 4.09, 2.73], [8.62, 9.61, 2.05]], "O": [[3.69, 1.14, 7.81], [1.81, 7.1, 5.63], [5.2, 3.88, 9.96], [4.58, 7.81, 6.95], [8.4, 10.2, 8.93], [6.06, 4.44, 3.67], [2.31, 9.71, 0.99], [9.75, 7.33, 6.05], [0.71, 0.81, 9.56], [5.6, 9.24, 3.74], [0.85, 6.11, 7.56], [3.31, 5.51, 8.88], [6.02, 2.57, 1.66], [6.25, 7.04, 2.19], [5.28, 9.9, 1.06], [9.49, 1.71, 4.74], [0.59, 1.49, 2.27], [2.79, 9.05, 8.55], [7.74, 7.11, 4.73], [8.96, 6.85, 9.92], [4.39, 6.05, 4.4], [0.51, 9.33, 4.58], [8.54, 3.48, 2.63], [8.18, 9.78, 5.7], [8.87, 5.84, 2.45], [0.36, 0.44, 7.14], [1.67, 3.41, 6.88], [4.08, 7.51, 0.46], [10.11, 4.6, 9.2], [3.47, 8.5, 4.54], [7.51, 6.91, 7.71], [9.63, 9.47, 1.08], [3.03, 3.3, 2.67], [0.32, 8.4, 8.95], [1.69, 5.05, 1.76], [4.15, 1.0, 2.89], [4.36, 5.13, 1.57], [9.45, 2.85, 7.87], [1.48, 6.89, 0.36], [6.6, 4.89, 6.22], [5.94, 6.55, 9.54], [6.18, 1.65, 9.4], [4.05, 3.48, 7.81], [8.66, 8.63, 3.04], [8.72, 2.55, 10.04], [7.23, 8.67, 0.15], [4.16, 3.01, 5.21], [3.64, 1.97, 0.33], [9.09, 4.76, 6.39], [2.19, 1.38, 5.16], [7.67, 0.28, 1.98], [7.23, 2.12, 6.61], [4.64, 10.13, 5.75], [7.58, 4.71, 0.81], [0.94, 3.83, 3.65], [1.58, 7.27, 2.72], [7.68, 4.22, 8.72], [6.73, 1.56, 3.99], [5.66, 9.34, 8.49], [3.84, 5.36, 6.56]]}}, "density": {"method": "The volume that VASP's r²SCAN+rVV10 gave after the learned potential's quench.", "known_error": "It was 4% from the measured density (root mean square) in 45 oxide glasses and dense films.", "g_per_cm3": 2.94}, "thermal_conductivity": {"method": "Calculated by the harmonic theory of Allen and Feldman, in r²SCAN+rVV10 without spin, by our plane-wave PAW DFT code. That relaxed the cell's atoms again at its volume, to 0.003 eV/Å, and found its force constants by perturbation theory, at 500 eV and Γ. They were interpolated to 4×4×4 wavevectors, with the long-ranged forces of the Born charges. A mode's diffusivity sums its couplings to the others by the heat flux, and we gave that sum's delta function a Gaussian's standard deviation of 1.6 meV, which is four spacings of the lower half of the modes. The modes have Bose–Einstein statistics, and the structure is frozen at every temperature. Anharmonicity, the long free paths of sound waves, any electrons' heat and a film's interfaces are left out.", "known_error": "It usually reads low, and it failed its check on films. For about 55 bulk oxide glasses at room temperature, it gave a median 0.8 of the measured value, and 0.65 to 1.1 for eight in ten. About a quarter of those were measured as diffusivities, which we multiplied by our own heat capacities. For 19 oxide and nitride films the median was 0.8 too, but that range was 0.5 to 1.6, and it predicted the changes between one laboratory's films no better than assuming none. In–Zn and In–Ga–Zn oxides read 0.45 to 0.75, and no oxide of Hf or Zr could be checked. Other temperatures are nearly unchecked, and the cold values can be much lower still, as Si₃N₄'s was at 100 K.", "at_300_k_w_per_m_k": 1.23, "along_x_y_and_z_at_300_k_w_per_m_k": [1.16, 1.37, 1.17], "by_temperature_w_per_m_k": {"100 K": 0.49, "150 K": 0.76, "200 K": 0.967, "250 K": 1.12, "300 K": 1.23, "400 K": 1.38, "500 K": 1.47, "600 K": 1.53}}, "dielectric_response": {"method": "Perturbation theory in r²SCAN+rVV10 by our DFT code, on a shifted 2×2×2 mesh, with the ions' part from the harmonic modes at Γ. One soft mode can dominate that part in a cell.", "known_error": "These weren't themselves checked against measurements. In 356 oxide cells both constants were a median 2% above those of a method in VASP, whose static constant erred by about 25% against measured oxides. That one was 1.6 to 1.8 times too high for five of nine films with much La or Zr, and only 0.4 to 0.6 of the four highest measured constants, those of Nb₂O₅, SrTa₂O₆, LaLuO₃ and a bismuth borate.", "electronic_dielectric_constant": 2.69, "static_dielectric_constant": 7.57, "mean_born_charges_e": {"Al": 2.76, "B": 2.22, "O": -1.77}}, "run_times": ["r²SCAN+rVV10 relaxation, perturbation theory with a field and Allen–Feldman sums in our DFT code (100 atoms): 322 s on 16 vCPUs (AMD EPYC)."]}